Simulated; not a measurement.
{"formula": "GaGeV8S16", "space_group": "P-4m2", "property": "effective masses", "method": {"name": "r²SCAN without spin–orbit coupling or phonons, as the bare bands' conductivity masses, averaged over each edge's carriers at 300 K", "program": "The DFT code and BoltzTraP2 26.3.1"}, "notes": ["A carrier's mass is the harmonic mean over directions.", "The distance to the next band is the least at one k-point, among the states within 0.1 eV of the edge.", "The masses are averaged over magnetic domains.", "A density-of-states mass is that of one band with both spins which would hold as many carriers.", "The moments are held in their order, which a real crystal may have lost at 300 K. Another order, even of nearly the same energy, can halve or double a heavy mass.", "The calculated cell is nearly 2 copies of a smaller one. That folds the bands, so the next band can be the same one, brought from another wavevector.", "The remaining notes are on the crystal's structure and ground state.", "r²SCAN can choose the wrong magnetic order, or give one to a crystal that really has none."], "caution": "Some of these results are doubtful; see the notes after them.", "values": {"electron_mass_mₑ": 4.3, "electron_masses_by_direction_mₑ": {"in the ab plane": 3.0, "along c": 28}, "electron_density_of_states_mass_mₑ": 2.8, "effective_density_of_conduction_states_at_300_K_per_cm3": 1.2e+20, "distance_to_the_next_conduction_band_of_its_spin_eV": 0.03, "distance_to_the_conduction_bottom_of_the_other_spin_eV": 0.1, "hole_mass_mₑ": 4.8, "hole_masses_by_direction_mₑ": {"in the ab plane": 3.9, "along c": 9.2}, "hole_density_of_states_mass_mₑ": 2.7, "effective_density_of_valence_states_at_300_K_per_cm3": 1.1e+20, "distance_to_the_next_valence_band_of_its_spin_eV": 0.11, "distance_to_the_valence_top_of_the_other_spin_eV": 0.13}, "structure": {"cell": {"a": 6.9, "c": 9.719}, "sites": [["Ga", "1a", 0, 0, 0], ["Ge", "1c", 0.5, 0.5, 0.5], ["V", "4j", 0.2169, 0, 0.3924], ["V", "4k", 0.2901, 0.5, 0.8956], ["S", "4j", 0.2535, 0, 0.6262], ["S", "4j", 0.2745, 0, 0.1337], ["S", "4k", 0.2348, 0.5, 0.6357], ["S", "4k", 0.2434, 0.5, 0.1289]], "relaxed_in": "r²SCAN", "starting_structure": "a calculated one from the Materials Project"}, "ground_state": {"method": "r²SCAN", "program": "dft", "energy_above_hull_meV_per_atom": 2, "magnetic_order": "ferrimagnetic"}, "notes_on_the_results": {"notes": ["The gap of these bands, 0.24 eV, is well under HSE06's, 0.89, but HSE06 can overstate the gaps of such compounds, so either may be the nearer.", "The real crystal may be a metal, without these band edges.", "The remaining notes are on the crystal's structure and ground state.", "In its magnetic order, a distortion strains the crystal by up to 0.3% and shifts atoms by up to 0.03 Å, which is averaged out in the structure that is given.", "Calculated moments can open a gap as narrow as this crystal's in one that is really a metal, as r²SCAN's do in TaSe₂, though a real gap may also be wider."], "on_the_method": {"known_error": "We have no test on magnets or on bands as narrow as its electrons' and holes', whose masses depend strongly on the functional, and whose real carriers often hop as small polarons."}}, "run_times": {"this_property": ["r²SCAN single point with band energies, 5 runs (26 atoms, 96 k-points, spin-polarised): from 34 s (bands at 10 k-points) to 3.0 min (bands at 320 k-points) on 16 vCPUs (AMD EPYC), summing to 9.9 min.", "BoltzTraP2, band interpolation and Boltzmann transport (26 atoms, 15 bands, 251 irreducible k-points): 5 s on 4 vCPUs (AMD EPYC).", "Together these used 2.6 vCPU-hours."]}}